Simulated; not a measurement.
{"formula": "BiCoIrO6", "space_group": "P4_2nm", "property": "piezoelectric response", "method": {"name": "PBEsol+U (U = 3.32 eV on Co and 2.5 eV on Ir), from the Berry phases and stresses of strained cells, the Born charges and the vibrations at Γ, at 0 K, in its magnetic order", "program": "dft", "known_error": "In our tests of r²SCAN on three crystals like wurtzite, d₃₃ was 2 to 20% from the measured one, and a soft crystal's coefficients, or those whose electrons' and atoms' parts largely cancel, can be much further off; none of those tests was on a magnet or was in PBEsol+U."}, "notes": ["The coefficients are the independent ones of one domain, in Voigt's notation, with x along a and y in the plane of a and b. e is for a held strain, and d for a free crystal. Both change sign in the inverted crystal.", "The values leave out spin–orbit coupling.", "The remaining notes are on the crystal's structure and ground state.", "The magnetic orders were compared without spin–orbit coupling, which is strong on Ir, and can change which is lowest.", "r²SCAN+U can choose the wrong magnetic order, or give one to a crystal that really has none."], "caution": "Some of these results are doubtful; see the notes after them.", "structure": {"cell": {"a": 4.684, "c": 9.66}, "sites": [["Bi", "2a", 0, 0, 0], ["Co", "2a", 0, 0, 0.3309], ["Ir", "2a", 0, 0, 0.6679], ["O", "4c", 0.1796, 0.1796, 0.5051], ["O", "4c", 0.1938, 0.1938, 0.8187], ["O", "4c", 0.2091, 0.2091, 0.1714]], "relaxed_in": "r²SCAN+U (U = 2.3 eV on Co)", "starting_structure": "a calculated one from the Alexandria database"}, "values": {"largest_longitudinal_e_C_per_m2": null, "largest_longitudinal_d_pC_per_N": null, "largest_shear_d_pC_per_N": null, "size_of_hydrostatic_d_pC_per_N": null, "largest_longitudinal_g_mV_m_per_N": null, "largest_thickness_coupling_k2_percent": null, "largest_shear_thickness_coupling_k2_percent": null, "largest_clamped_film_e31f_C_per_m2": null, "largest_harvesting_figure_GPa": null, "e_C_per_m2": null, "d_pC_per_N": null}, "ground_state": {"method": "r²SCAN+U", "program": "dft", "energy_above_hull_meV_per_atom": 23, "magnetic_order": "antiferromagnetic"}, "notes_on_the_results": {"notes": ["Those differ slightly, which adds to the error of any difference between the runs, and can by itself fail a check.", "In r²SCAN+U the gap is under 0.3 eV, so the crystal was relaxed again in PBEsol+U, with a U of 3.32 eV on Co and 2.5 eV on Ir. These results are for that crystal, and the structure that is given is the one from which it began. The new cell is 0.9% smaller, and its gap on the k-mesh is 0.11 eV. Part of any difference from a crystal whose values are in another functional is then the functional's.", "The numbers that follow are only as calculated, and are too unsure to count as results. In PBEsol+U the least direct gap is only 0.20 eV, under our limit of 0.3 eV, below which the response to a field may not be converged.", "Piezoelectric stress coefficients, with x along a and y in the plane of a and b: e₁₅ = −0.06, e₃₁ = −0.43 and e₃₃ = 0.22 C/m². Strain coefficients, for a free crystal, as calculated but too unsure to count: d₁₅ = −0.8, d₃₁ = −2.0 and d₃₃ = 1.9 pC/N.", "Elastic constants, with the atoms free and no field: C₁₁ = 190, C₁₂ = 144, C₁₃ = 123, C₃₃ = 366, C₄₄ = 73.8 and C₆₆ = 144 GPa.", "The longitudinal e is largest in size along c, at +0.22 C/m². Of that, +0.71 comes from the electrons with the atoms held, and −0.49 from the atoms' shifts, to which the vibration at 636 cm⁻¹ (100% O, by kinetic energy) gives −0.30.", "A plate's most nearly longitudinal thickness vibration has a coupling k² of under 0.1%, however the plate is cut. A shear thickness vibration's k² is up to 0.3%, with the normal along (x, y, z) = (0.60, 0.00, 0.80). Its motion is along (x, y, z) = (0.90, 0.00, −0.44), with an e of 0.26 C/m² in size and a stiffness at zero field of 69.2 GPa. The static permittivity along that normal is 35.8.", "In a film that its substrate holds in the plane, the transverse coefficient e₃₁,f, which is the charge on its faces for a stretch in the plane, is up to 0.51 C/m² in size, with the film's normal along (x, y, z) = (0.13, 0.13, 0.98). With that normal, e₃₁,f is −0.51 C/m² for a stretch along (x, y, z) = (0.71, −0.71, 0.00), against −0.45 for one across that. Of the −0.51, −0.80 comes from the electrons with the atoms held, and +0.29 from the atoms' shifts, to which the vibration at 204 cm⁻¹ (60% Bi and 28% Ir, by kinetic energy) gives +0.28. The harvesting figure e₃₁,f²/ε is up to 0.88 GPa, with the normal along c, where the film's relative permittivity is 33.1.", "In size, the largest longitudinal d is 1.9 pC/N, along c. The largest voltage coefficient g of a plate with electrodes on its faces, which is d over the free crystal's permittivity, both along its normal, is 6.6 mV m/N, along c. The largest shear coefficient of any cut is 3.2 pC/N in size, with the field along any direction 33° from c, and the shear in a plane that contains the field. The hydrostatic coefficient, which is the polarisation that an equal pressure on all sides gives, is 2.1 pC/N in size. For a field along the polar axis, in whichever sense gives the larger result, the least of the three principal strain coefficients is −1.9 pC/N.", "The electrons' and the atoms' parts largely cancel, so e and the figures that follow from it are rough.", "The remaining notes are on the crystal's structure and ground state.", "The ground state's band edges weren't searched for again with spin–orbit coupling, so its gap with that may be too wide.", "The crystal has moments on Ir, which has no U, and in our tests on such compounds so narrow a gap in r²SCAN+U was typically a seventh of HSE06's."]}, "run_times": {"this_property": ["PBEsol+U single point, 6 runs (36 atoms, 32 k-points, spin-polarised): 22 to 48 s each on 4 vCPUs (AMD EPYC), summing to 3.4 min.", "PBEsol+U single point, 2 runs (36 atoms, spin-polarised): 17 s (128 k-points) and 20 s (100 k-points) on 16 vCPUs (AMD EPYC).", "PBEsol+U search for the lowest filling of the orbitals (36 atoms, 9 k-points, spin-polarised, light settings): 2.2 min on 4 vCPUs (AMD EPYC).", "PBEsol+U relaxation (36 atoms, 75 k-points, spin-polarised, 6 steps): 29 s on 16 vCPUs (AMD EPYC).", "PBEsol+U single point with band energies, 2 runs (36 atoms, 100 k-points, spin-polarised): 28 s (bands at 11 k-points) and 43 s (bands at 35 k-points) on 16 vCPUs (AMD EPYC).", "PBEsol+U DFPT Γ-point phonons, permittivity and Born charges with their ground state (36 atoms, 100 k-points, 300-point k-mesh for the density and further k-points of its own for the field's response, spin-polarised): 32 min on 32 vCPUs (Intel Xeon).", "PBEsol+U single point with Berry-phase polarisation, 3 runs (36 atoms, 7×7×7 k-mesh, spin-polarised): 53 s to 2.0 min each on 16 vCPUs (AMD EPYC), summing to 4.5 min.", "PBEsol+U single point with Berry-phase polarisation, 2 runs (36 atoms, 7×7×7 k-mesh, spin-polarised): 7.3 to 12 min each on 32 vCPUs.", "Together these used 30 vCPU-hours."]}}